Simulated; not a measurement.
{"formula": "ErMo2Al4", "space_group": "I4/mmm", "property": "plasma frequency and Fermi velocity", "method": {"name": "r²SCAN", "program": "Our DFT code and BoltzTraP2 26.3.1", "known_error": "In our tests on 28 metals, its plasma frequencies missed the measured ones by 13% in the median and were mostly too high, most of all in the magnets Fe and FeSn, at 1.7 and 2.6 times the measured."}, "notes": ["BoltzTraP2 interpolated the bands from 1060 irreducible k-points. The sums over the Fermi surface are at 300 K, without spin–orbit coupling. The plasma frequency is Drude's, unscreened. All electrons are taken to have one mean free path λ, which isn't calculated. Correlations that make electrons heavier are left out.", "The remaining notes are on the crystal's structure and ground state.", "Er is calculated as trivalent, with its 4f electrons held in the core, so their moment and levels are left out. Its PAW file is pslibrary's, regenerated with an added f projector that was set by agreement with VASP."], "structure": {"cell": {"a": 6.69, "c": 5.324}, "sites": [["Er", "2a", 0, 0, 0], ["Mo", "4d", 0, 0.5, 0.25], ["Al", "8h", 0.3059, 0.3059, 0]], "relaxed_in": "r²SCAN", "starting_structure": "a calculated one from the Materials Project"}, "values": {"plasma_frequency_eV": 3.58, "rms_fermi_velocity_1e5_m_per_s": 4.43, "resistivity_times_mean_free_path_1e-16_ohm_m2": 18.0, "lowest_plasma_frequency_eV": 3.39, "highest_plasma_frequency_eV": 3.67, "resistivity_times_mean_free_path_along_best_axis_1e-16_ohm_m2": 16.1, "resistivity_times_mean_free_path_along_worst_axis_1e-16_ohm_m2": 23.7}, "ground_state": {"method": "r²SCAN", "program": "our DFT code", "energy_above_hull_meV_per_atom": 3, "magnetic_order_without_4f_moments": "none"}, "notes_on_the_results": {"notes": ["The plasma frequency is 3.67 eV in the ab plane and 3.39 along c, with a root mean square of 3.58. On their own k-mesh, these sums have 0.43 states per eV and atom at the Fermi level.", "The resistivity times λ is 16.1 × 10⁻¹⁶ Ω m² in the ab plane and 23.7 along c, with a harmonic mean of 18.0."]}, "run_times": {"this_property": ["Our DFT code, r²SCAN single point with band energies, 2 runs (7 atoms, 360 k-points): 10 s (bands at 75 k-points) and 16 s (bands at 196 k-points) on 4 vCPUs (AMD EPYC).", "Our DFT code, r²SCAN single point with band energies, 5 runs (7 atoms, 360 k-points): from 8 s (bands at 320 k-points) to 14 s (bands at 1,060 k-points) on 16 vCPUs (AMD EPYC), summing to 48 s.", "BoltzTraP2, band interpolation and Boltzmann transport, 4 runs (7 atoms, 4 bands): from 5 s (75 irreducible k-points) to 14 s (1,060 irreducible k-points) on 4 vCPUs (AMD EPYC), summing to 32 s.", "Together these used 17 vCPU-minutes."]}}